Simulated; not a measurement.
{"formula": "Ca(OH)2", "space_group": "P-3m1", "property": "relaxed structure and ground state", "method": {"name": "revPBE+D3", "program": "dft", "in_general": "The crystal is relaxed with density functional theory in a plane-wave PAW code, using revPBE+D3, with spin. That is revPBE, a GGA functional, with the D3(BJ) correction for dispersion forces. DFT starts from a learned potential's guess (PET-MAD or PET-OMat) where that lies near the starting structure, and from the starting structure too where the guess goes far. A few collinear magnetic orders are tried wherever a moment survives, and the relaxation keeps the starting symmetry unless such an order lowers it. All this is at 0 K, for perfectly ordered crystals, without zero-point energy, spin–orbit coupling or a Hubbard U."}, "values": {"volume_Å3_per_atom": 10.62, "density_g_per_cm3": 2.32, "formation_energy_eV_per_atom": -1.9, "band_gap_eV": 4.54, "least_direct_gap_eV": 4.54, "magnetic_order": "none"}, "structure": {"cell": {"a": 3.602, "c": 4.726}, "sites": [["Ca", "1a", 0, 0, 0], ["O", "2d", "1/3", "2/3", 0.242], ["H", "2d", "1/3", "2/3", 0.447]], "relaxed_in": "revPBE+D3", "starting_structure": "a measured one from the Crystallography Open Database", "before_relaxation": {"space_group": "P-3m1", "cell": {"a": 3.589, "c": 4.911}, "sites": [["Ca", "1a", 0, 0, 0], ["O", "2d", "1/3", "2/3", 0.2341], ["H", "2d", "1/3", "2/3", 0.4285]]}}, "measured": ["Measured at an unlisted temperature: a = 3.589 Å and c = 4.911 Å (Acta Crystallographica B 49, 812, 1993; COD 1001769). The relaxed volume is 3.1% smaller. In the measured cell, the relaxed fractional coordinates put every atom within 0.10 Å of its measured place."], "notes_on_the_results": {"notes": ["Relaxed Ca(OH)₂: space group P-3m1, 5 atoms in the primitive cell, 10.62 Å³ per atom, 2.32 g/cm³", "Neighbours: Ca has 6 O at 2.37 Å [CaO₆ octahedron, angles 81 to 99°]. O has 1 H at 0.97 Å and 3 Ca at 2.37 Å. H has 1 O at 0.97 Å, and faces 3 O at 2.55 Å (O–H···O 125°). The shortest Ca–Ca distance is 3.60 Å.", "The strongest bonds, judged by their lengths, form layers, and the shortest contact between those is H–H at 2.14 Å. Between atoms other than H it is O–O at 3.20 Å.", "Formation energy: −1.900 eV per atom, from fcc Ca (space group Fm-3m), O₂ molecules and H₂ molecules.", "Magnetism: no moments survive from a start with parallel spins.", "Band gap (revPBE+D3): 4.54 eV, direct, at Γ."]}, "run_times": {"this_calculation": ["revPBE+D3 single point (5 atoms, 240 k-points, spin-polarised): 2 s on 4 vCPUs (Intel Xeon).", "revPBE+D3 relaxation, 2 runs (5 atoms): 3 s (800 k-points, 2 steps) and 5 s (240 k-points, 10 steps) on 4 vCPUs (Intel Xeon).", "revPBE+D3 single point with band energies, 2 runs (5 atoms, 240 k-points): 1 s (bands at 3 k-points) and 2 s (bands at 117 k-points) on 4 vCPUs (Intel Xeon).", "s-dftd3, D3 dispersion energies at several volumes (5 atoms): 1 s on 4 vCPUs (Intel Xeon).", "Together these used 56 vCPU-seconds."]}}